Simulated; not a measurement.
{"formula": "InAl3As4", "space_group": "P-43m", "property": "a dopant's or impurity's charge states, levels and formation energy", "of": {"defect": "Y on In's site"}, "series": ["Guests on In's site in InAl3As4 (P-43m)", "Y on In's site in different crystals"], "results": {"r²SCAN": {"method": {"name": "r²SCAN supercell at one k-point, searched from several starting structures in PBEsol, corrected for its size, and set against HSE06's band edges, with the energies of the states that are stable or nearly so from a larger supercell of 96 atoms", "program": "VASP 6.6.1 for the supercells and the alignment of the band edges, and our DFT code for the host's permittivities, gap in HSE06 and competing phases, with our own scripts for the search, the relaxations and the size correction", "known_error": "As it's run here, against 16 measured levels of s and p elements on a site (12 in Si or Ge), this method was 0.09 eV off on average, or 7% of the gap (34% at worst), where guessing mid-gap is 31% off. That passed our mark. It gave no value for 2 more. The tests of the method as it's run here weren't blind: the calculation, and our rules for which values count, were refined after results on those cases had been seen, though nothing was fitted to them. Formation energies were checked only for 8 interstitial 3d metals in Si, and were 0.43 eV (16%) from measured ones on average, and mostly too low.", "formation_energies": "They are VASP's, all lowered by 0.01 eV, which is our DFT code's difference from it on single points at a charge of 0, each with its own elements. That is because VASP's PAW files here are lighter."}, "values": {"host_band_gap_in_HSE06_eV": 2.15, "stable_charges": [0], "transition_levels": [], "formation_energy_with_fermi_level_at_valence_band_top_eV": {"+1": 2.45, "0": 2.03, "-1": 4.58}, "formation_energy_with_fermi_level_in_mid_gap_eV": 2.03, "growth_for_these_energies": {"favours_the_defect": "most", "chemical_potentials_from_elements_at_0_K_eV": {"Y": -2.86, "In": 0.0}, "in_equilibrium_with": ["the phases into which the crystal would decompose, in its place", "solid InAs from the Materials Project", "solid YAs from the Materials Project"]}}, "bader_charges": {"method": "Bader's partition of r²SCAN's density in our DFT code, on VASP's structures and spins, in units of e. They are usually much smaller than formal charges.", "by_the_cell's_charge": {"0": {"guest": 1.82, "atom_that_it_replaces": 0.83, "nearest_neighbours": [{"element": "As", "count": 4, "mean_charge": -2.03, "in_the_perfect_crystal": -1.78}]}}}, "second_code": {"method": "Our DFT code repeated the stable states in r²SCAN as single points on VASP's structures and spins, with its own PAW files and its own energies of the elements. It then searched each for a lower electronic state, with the spin free and the atoms held. The structures, the band edges, any change in a larger supercell and any hydrogen-like estimate are taken from the first calculation, so those aren't checked.", "formation_energy_from_the_elements_in_mid_gap": {"VASP_eV": -0.82, "dft_eV": -0.83, "difference_as_percent": -1.0}, "search_by_charge": {"0": "It found no state more than 0.05 eV lower."}}}, "HSE06": {"method": {"name": "HSE06 supercell at one k-point, with the atoms relaxed from where r²SCAN left them after a search in PBEsol, and corrected for its size, with r²SCAN's changes of energy in a larger supercell of 96 atoms", "program": "Our DFT code, after the semilocal runs in VASP 6.6.1, with our own scripts for the search, the relaxations and the size correction", "known_error": "As it's run here, against 18 measured levels of s and p elements on a site (13 in Si or Ge), this method was 0.08 eV off on average, or 9% of the gap (36% at worst), and mostly too high, where guessing mid-gap is 32% off. That passed our mark. The tests of the method as it's run here weren't blind: the calculation, and our rules for which values count, were refined after results on those cases had been seen, though nothing was fitted to them."}, "values": {"host_band_gap_eV": 2.15, "stable_charges": [0], "transition_levels": []}, "second_code": {"method": "For a random sample, VASP repeated this study in HSE06 with its own PAW files, from the same structures of r²SCAN's, which it relaxed. It shares the host's gap, the step from the supercell's k-point to the valence-band top, the permittivity and r²SCAN's changes in a larger supercell. It tried only the spins that r²SCAN had, and made no search for a lower state.", "formation_energy_from_the_elements_in_mid_gap": {"dft_eV": -0.85, "VASP_eV": -0.86, "difference_as_percent": -1.4}, "result": "Neither code has a settled deep level."}}, "DD-RSH-CAM": {"method": {"name": "DD-RSH-CAM supercell at one k-point, with the atoms relaxed from where r²SCAN left them after a search in PBEsol, and corrected for its size, with r²SCAN's changes of energy in a larger supercell of 96 atoms", "program": "Our DFT code, after the semilocal runs in VASP 6.6.1, with our own scripts for the search, the relaxations and the size correction", "known_error": "As it's run here, against 16 measured levels of s and p elements on a site (13 in Si or Ge), this method was 0.10 eV off on average, or 10% of the gap (42% at worst), and mostly too high, where guessing mid-gap is 31% off. That passed our mark. It gave no value for 2 more. The tests of the method as it's run here weren't blind: the calculation, and our rules for which values count, were refined after results on those cases had been seen, though nothing was fitted to them."}, "values": {"host_band_gap_eV": 2.26, "stable_charges": [0], "transition_levels": []}, "second_code": {"method": "For a random sample, VASP repeated this study in DD-RSH-CAM with its own PAW files, from the same structures of r²SCAN's, which it relaxed. It shares the host's gap, the step from the supercell's k-point to the valence-band top, the permittivity and r²SCAN's changes in a larger supercell. It tried only the spins that r²SCAN had, and made no search for a lower state.", "result": "Neither code has a settled deep level."}}}, "agreement": "The functionals r²SCAN, HSE06 and DD-RSH-CAM agree that this defect stays neutral, with no donor or acceptor level. These results aren't independent: the hybrids start from r²SCAN's structures and spins, or from each other's, and try no other charge, and r²SCAN takes HSE06's band edges.", "formation_energy_from_the_elements_in_mid_gap": {"about": "The guest comes from its element at 0 K, and any atom that it replaces returns to its own, so no compound limits their chemical potentials. The Fermi level is in the middle of HSE06's gap, and each method has its own lowest charge there. The elements have r²SCAN's structures and magnetic orders in each method, but for weak moments and moves worth under 0.05 eV, and any change that r²SCAN found in a larger supercell is added in each. Unless it's noted otherwise, the r²SCAN and rev-vdW-DF2 values are VASP's, shifted by our DFT code's difference from it on single points in r²SCAN. The HSE06 value comes from the same code and supercells as its levels, with no dispersion forces. The rev-vdW-DF2 value comes from single points in VASP on r²SCAN's structures and spins, at each charge within 0.5 eV of the lowest in r²SCAN. HSE06's and rev-vdW-DF2's formation energies haven't been checked against measurements. HSE06's value rests on elemental Y, and a hybrid is poorly suited to a metal with partly filled d bands.", "r²SCAN": {"program": "VASP, shifted towards our DFT code", "charge": 0, "energy_eV": -0.83}, "HSE06": {"program": "our DFT code", "charge": 0, "energy_eV": -0.85, "by_charge_with_fermi_level_at_valence_band_top_eV": {"0": -0.85}}, "rev-vdW-DF2": {"program": "VASP, shifted towards our DFT code", "charge": 0, "energy_eV": -0.69}, "agreement": {"on_the_sign": "they agree", "spread_eV": 0.16, "spread_as_percent_of_the_mean_size": 20}}, "explaining_quantities": {"about": "These are for the first supercell, and the charges that came out stable, except those whose energy is only an estimate. Each functional relaxes from the last one's structure, and stops once it's predicted to gain under 8 meV more (16 in r²SCAN, after its first step), so distances may be a few hundredths of an Å off its own minimum, or still the last one's. One k-point can split bonds that should be equal, by as much as 6% for a soft centre in a narrow gap, and so a splitting of that size doesn't show a real distortion. A guest's move off its site may be false too. Orbitals are Kohn–Sham ones at the supercell's one k-point, which misses the band edges, and count from that functional's own valence-band top with no correction for the cell's charge, so they aren't transition levels. The nearest atoms needn't all be bonded.", "host_band_edges_on_r²SCAN's_structure_with_the_mean_potentials_aligned": {"r²SCAN": {"valence_band_top_eV": 0.0, "conduction_band_bottom_eV": 1.87}, "HSE06": {"valence_band_top_eV": -0.21, "conduction_band_bottom_eV": 1.94}}, "host_static_permittivity_in_r²SCAN_principal_values": [11.2, 11.2, 11.2], "r²SCAN": {"moments_and_shares": "within VASP's atomic spheres", "nearest_atoms_of_the_replaced_atom_Å": {"As": [2.61, 2.61, 2.61, 2.61]}, "by_charge": {"0": {"nearest_atoms_Å": {"As": [2.74, 2.74, 2.74, 2.74]}, "guest_off_its_site_Å": 0.02, "largest_move_of_a_host_atom_Å": 0.14, "the_cell's_moment_μB": 0, "highest_filled_orbital": {"eV": -0.39, "percent_on_the_guest": 14}, "lowest_empty_orbital": {"eV": 2.2, "percent_on_the_guest": 22}}}}, "HSE06": {"moments_and_shares": "Hirshfeld's and Voronoi's, in our DFT code", "nearest_atoms_of_the_replaced_atom_Å": {"As": [2.6, 2.6, 2.6, 2.6]}, "by_charge": {"0": {"nearest_atoms_Å": {"As": [2.72, 2.72, 2.72, 2.72]}, "guest_off_its_site_Å": 0.02, "largest_move_of_a_host_atom_Å": 0.13, "the_cell's_moment_μB": 0, "highest_filled_orbital": {"eV": -0.46, "percent_on_the_guest": 5}, "lowest_empty_orbital": {"eV": 2.5, "percent_on_the_guest": 8}}}}, "DD-RSH-CAM": {"moments_and_shares": "Hirshfeld's and Voronoi's, in our DFT code", "nearest_atoms_of_the_replaced_atom_Å": {"As": [2.61, 2.61, 2.61, 2.61]}, "by_charge": {"0": {"nearest_atoms_Å": {"As": [2.7, 2.71, 2.71, 2.71]}, "guest_off_its_site_Å": 0.02, "largest_move_of_a_host_atom_Å": 0.11, "the_cell's_moment_μB": 0, "highest_filled_orbital": {"eV": -0.46, "percent_on_the_guest": 5}, "lowest_empty_orbital": {"eV": 2.6, "percent_on_the_guest": 7}}}}}, "structure": {"host": {"relaxed_in": "r²SCAN", "relaxed_by": "our DFT code", "cell": {"a": 5.781}, "sites": [["In", "1a", 0, 0, 0], ["Al", "3c", 0, 0.5, 0.5], ["As", "4e", 0.2605, 0.2605, 0.2605]], "starting_structure": "an ordered model of a disordered alloy, made by putting other elements into a structure from the Materials Project or the Crystallography Open Database and relaxing it with the learned potential PET-OMat"}, "defect_in_r²SCAN": {"supercell_vectors_Å": [[-5.781, -5.781, 5.781], [-5.781, 5.781, 5.781], [-5.781, 0.0, -11.561]], "the_16_nearest_atoms_from_the_guest_by_charge_Å": {"0": [["As", 1.59, 1.57, 1.58], ["As", -1.58, 1.57, -1.6], ["As", 1.57, -1.6, -1.58], ["As", -1.57, -1.61, 1.57], ["Al", -2.91, -0.03, 2.9], ["Al", 0.01, 2.9, 2.91], ["Al", -2.91, 2.9, -0.02], ["Al", 2.91, -0.03, -2.91], ["Al", 0.0, 2.9, -2.93], ["Al", 2.93, 2.9, 0.0], ["Al", 2.92, -0.01, 2.91], ["Al", -2.91, -0.01, -2.93], ["Al", -2.91, -2.94, 0.0], ["Al", 0.0, -2.94, 2.91], ["Al", 2.91, -2.94, -0.02], ["Al", 0.0, -2.94, -2.92]]}}}, "notes": {"on all the methods": ["Charges from +2 to −2 were calculated, in a supercell of 48 atoms whose images lie 10.0 Å apart. There, at one mean-value k-point, away from Γ, VASP relaxed 37 defect structures with PBEsol, and then, with r²SCAN, the best at each charge that the defect held. A relaxation stops, often at its first step in the second functional, once it is predicted to gain under 4 meV more in the first or 8 meV in the second (16 after its first step), and that gain is counted. One that runs out of steps may have up to 50 meV left. The size correction (after Kumagai and Oba) uses a static permittivity of 11.2. Of the structures in PBEsol, 20 began from random distortions, at charges of +1, 0 and −1, and four of these came to no usable end. Where PBEsol left other forms near the best there, the lowest few were relaxed in r²SCAN too. That stage found no clearly lower state that is counted.", "An electron that might trap itself beside it wasn't sought.", "Only the nearest neighbours are listed, so longer bonds may be left out.", "Every value leaves out spin–orbit coupling, which in r²SCAN narrows the host's gap by 0.10 eV (5%).", "The host was relaxed with its symmetry kept. On a coarser k-mesh that both codes took, VASP's gap with the supercell's PAW files differs from our DFT code's in HSE06 by +0.001 eV (+0.0%), and in DD-RSH-CAM by +0.015 eV (+0.7%).", "DD-RSH-CAM's share of exact exchange comes from the electronic permittivity in r²SCAN, and wasn't made self-consistent. Fitted to the screening in the random-phase approximation on r²SCAN's bands, its inverse range is 1.19 Å⁻¹.", "The search can still miss a lower structure. In 91 settled defects of a random sample, twelve further random starting structures at each charge that they held lowered the least energy at some Fermi level by over 0.1 eV in 11, in r²SCAN's first supercell. The median of those falls was 0.4 eV (17% of the gap), and the largest 1.9 eV. Counting unstable charges too, 27 of 424 states fell by over 0.1 eV. This record's values include no such further random structures.", "To scale any error here, 0.1 eV is 4.6% of this crystal's gap in HSE06. The tests and other runs of ours that the methods' notes cite mostly used earlier builds of the programs."], "on r²SCAN": ["Aligned by the mean electrostatic potential, HSE06's valence-band top lies 0.21 eV below r²SCAN's, and its conduction-band bottom 0.07 eV above r²SCAN's, whose gap is 1.87 eV with the supercell's settings. Unless it is said below, a deep level stays put while those edges move, so its depth changes by that edge's shift.", "With r²SCAN, VASP also relaxed the states that are stable or nearly so in a larger supercell, of 96 atoms whose images lie 14.2 Å apart, and corrected them likewise. That changed their energies by 0.00 eV at 0. The results include those changes, while the structures are the first cell's. Any other charge takes the change of the nearest one that was repeated. Counting from the valence-band top, the first cell alone gave no level in the gap.", "The defect is neutral at every Fermi level, with no level in the gap. No positive state was found to be stable in the gap (though the crossing (+1/0) lies only 0.42 eV inside the valence band). No negative state was found to be stable in the gap (though the crossing (0/−1) lies only 0.40 eV inside the conduction band).", "At a charge of 0, it has 4 As at 2.74 Å, where In had 4 As at 2.61 Å.", "These energies put the crystal 11 meV per atom above its competing phases of other formulas, which is within the functional's error, so it is taken as level with them, which narrows the chemical potentials' range or fixes them.", "With the Fermi level at the valence-band top, the formation energy is 3.13 eV at a charge of +2 and 7.37 eV at −2. By these runs those charges are never stable, and in a larger cell the defect may not keep them.", "At a charge of +1 and −1, where it isn't stable, the last carriers may be the band's own, which only so small a cell holds near the defect.", "The chemical potentials rest on energies at 0 K in r²SCAN, by our DFT code, of the elements, the host and any competing phases, each relaxed within its symmetry and searched for lower magnetic states in small cells. Those phases were picked from lists of known and predicted crystals by earlier calculations and learned potentials' estimates, so one may have been missed. Unmeasured cells that seem to be only the host with a little of the guest weren't counted.", "The formation energy depends only on the difference between the two chemical potentials, and other pairs may give the same."], "on HSE06": ["Our DFT code then relaxed the perfect cell and five of the defect's structures in HSE06, on the same lattice. The perfect cell's atoms moved by up to 0.01 Å, which gained 0.00 eV, and the defect's structures were given the same moves beforehand. The valence-band top and the gap of 2.15 eV are HSE06's by our DFT code for the crystal's own cell, whose atoms were relaxed likewise, but on a k-mesh and with its symmetry kept. That hardly changed the gap.", "At each structure's end our DFT code searched for a lower electronic state, with the net spin free. The atoms were held in that search, so it can miss a state that is lower only once they have moved. For the states that count it found none more than 0.03 eV lower.", "With r²SCAN, VASP also relaxed the states that are stable or nearly so in a larger supercell, of 96 atoms whose images lie 14.2 Å apart, and corrected them likewise. That changed their energies by 0.00 eV at 0. HSE06 wasn't run in that cell, and its energies at those charges are given the same changes. Any other charge takes the change of the nearest one that was repeated.", "The defect is neutral at every Fermi level, with no level found in the gap. No positive state was found to be stable in the gap (though the crossing (+1/0) lies only 0.34 eV inside the valence band). No negative state was found to be stable in the gap (though the crossing (0/−1) lies only 0.31 eV inside the conduction band).", "Counting from the valence-band top, the study from r²SCAN's energies, in the same gap, has no level in the gap.", "At a charge of 0, it has 4 As at 2.72 Å, where In had 4 As at 2.60 Å.", "The defect's own relaxation in HSE06 gained 0.01 eV at +2, 0.03 eV at +1, 0.00 eV at 0, 0.01 eV at −1 and 0.01 eV at −2."], "on DD-RSH-CAM": ["Our DFT code then relaxed the perfect cell and five of the defect's structures in DD-RSH-CAM, on the same lattice. The perfect cell's atoms hardly moved. The valence-band top and the gap of 2.26 eV are DD-RSH-CAM's by our DFT code for the crystal's own cell, whose atoms were relaxed likewise, but on a k-mesh and with its symmetry kept. That hardly changed the gap. DD-RSH-CAM's share of exact exchange falls from 100% at short range to 11% at long range, which is the inverse of the crystal's electronic permittivity, and is half way between at 0.4 Å.", "At each structure's end our DFT code searched for a lower electronic state, with the net spin free. The atoms were held in that search, so it can miss a state that is lower only once they have moved. For the states that count it found none more than 0.03 eV lower.", "With r²SCAN, VASP also relaxed the states that are stable or nearly so in a larger supercell, of 96 atoms whose images lie 14.2 Å apart, and corrected them likewise. That changed their energies by 0.00 eV at 0. DD-RSH-CAM wasn't run in that cell, and its energies at those charges are given the same changes. Any other charge takes the change of the nearest one that was repeated.", "The defect is neutral at every Fermi level, with no level found in the gap. No positive state was found to be stable in the gap (though the crossing (+1/0) lies only 0.23 eV inside the valence band). No negative state was found to be stable in the gap (though the crossing (0/−1) lies only 0.21 eV inside the conduction band).", "Counting from the valence-band top, the study from r²SCAN's energies, in HSE06's gap of 2.2 eV, has no level in the gap.", "At a charge of 0, it has 4 As at 2.71 Å, where In had 4 As at 2.61 Å.", "The defect's own relaxation in DD-RSH-CAM gained 0.01 eV at +2, 0.03 eV at +1, 0.01 eV at 0, 0.01 eV at −1 and 0.01 eV at −2."]}, "run_times": ["HSE06 single point, with a search for lower states, in our DFT code (48 atoms): 124 s on 8 vCPUs (AMD EPYC).", "HSE06 relaxation, with a search for lower states, in our DFT code, 6 runs (48 atoms): 80 to 396 s each on 8 vCPUs (AMD EPYC, Intel Xeon).", "HSE06 band edges of the host in our DFT code, 2 runs (8 atoms): 7 to 12 s each on 16 vCPUs (AMD EPYC).", "HSE06 relaxation of the host's own cell in our DFT code (8 atoms): 13 s on 8 vCPUs (AMD EPYC).", "DD-RSH-CAM single point, with a search for lower states, in our DFT code (48 atoms): 121 s on 8 vCPUs (AMD EPYC).", "DD-RSH-CAM relaxation, with a search for lower states, in our DFT code, 6 runs (48 atoms): 56 to 631 s each on 8 vCPUs (AMD EPYC, Intel Xeon).", "DD-RSH-CAM band edges of the host in our DFT code, 2 runs (8 atoms): 8 to 15 s each on 16 vCPUs (AMD EPYC).", "DD-RSH-CAM relaxation of the host's own cell in our DFT code (8 atoms): 19 s on 8 vCPUs (AMD EPYC).", "HSE06 single point of a reference in our DFT code, 2 runs (1 to 2 atoms): 15 to 20 s each on 8 vCPUs (AMD EPYC).", "r²SCAN single point, with a search for lower states, in our DFT code, 2 runs (48 atoms): 37 to 97 s each on 8 vCPUs (AMD EPYC, Intel Xeon).", "r²SCAN single point of a reference in our DFT code, 2 runs (1 to 2 atoms): 3 to 26 s each on 8 vCPUs (AMD EPYC, Intel Xeon)."]}